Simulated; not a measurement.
{"formula": "Rb6IBr2Cl3", "space_group": "C2/m", "property": "refractive index and optical absorption", "method": {"name": "r²SCAN+rVV10 by independent particles, moved to HSE06's gap, without excitons, local fields, phonons or spin–orbit coupling", "program": "dft", "known_error": "In our tests on 54 crystals with direct gaps over 1.2 eV, it missed the refractive index measured below the gap by 3% on average, while Abbe numbers were about a quarter too high, and absorption near the edge was often only half the measured."}, "notes": ["If p, d or f levels of I form a band edge, spin–orbit coupling mixes them, which can brighten a weak or forbidden transition, though not one that parity forbids, and can shrink the spread between polarisations.", "The onsets rest on HSE06's gap, which is too narrow in such halides, and leave out excitons, which lower a real edge and so take back part of that error. In our tests on five, that gap lay from 1.5 eV under the measured edge of absorption to 0.3 above it.", "The remaining notes are on the crystal's structure and ground state.", "The gap of a halide in r²SCAN+rVV10 is typically 25 to 35% too narrow, by our tests.", "With spin–orbit coupling a gap in r²SCAN+rVV10 is usually too narrow, so it needn't be nearer the real one than the gap without."], "caution": "Some of these results are doubtful; see the notes after them.", "values": {"refractive_index_at_long_wavelengths": 1.6, "electronic_permittivity": 2.56, "refractive_index_at_589_nm": 1.62, "birefringence_at_long_wavelengths": 0.003, "birefringence_at_589_nm": 0.003, "abbe_number": 38, "onset_of_direct_absorption_at_1_per_μm_eV": 5.32, "onset_above_band_gap_eV": 0.31, "onset_of_direct_absorption_at_10_per_μm_eV": 6.35, "direct_absorption_at_589_nm_per_μm": 0, "efficiency_of_an_ideal_solar_cell_0.5_μm_thick_by_direct_absorption_percent": 0.0}, "structure": {"cell": {"a": 20.884, "b": 4.787, "c": 9.59, "beta": 103.4}, "sites": [["Rb", "4i", 0.1643, 0, 0.5891], ["Rb", "4i", 0.1741, 0, 0.0794], ["Rb", "4i", 0.4977, 0, 0.2704], ["I", "2a", 0, 0, 0], ["Br", "4i", 0.3326, 0, 0.6656], ["Cl", "2c", 0, 0, 0.5], ["Cl", "4i", 0.3346, 0, 0.1691]], "relaxed_in": "r²SCAN+rVV10", "starting_structure": "a calculated one from the Alexandria database"}, "ground_state": {"method": "r²SCAN+rVV10", "program": "dft", "energy_above_hull_meV_per_atom": 14, "magnetic_order": "none"}, "notes_on_the_results": {"notes": ["Every transition is moved up by 0.60 eV, which makes the least direct gap 5.01 eV, as in HSE06. That is also its band gap.", "The transition across r²SCAN+rVV10's least direct gap, at Γ, is weak: its Kane energy 2|p|²/m is 0.56 eV, as a mean over polarisations. The first transition at that point whose mean Kane energy is 1 eV or more lies 0.27 eV higher.", "Direct absorption that is under 1 per μm, but can still matter in a thick piece, begins at the least direct gap of 5.01 eV.", "Some polarisation reaches 1 per μm at 5.11 eV, and at 5.42 eV all of them do, a spread of 0.31 eV. The first polarisation lies along b and the last at 33° from c, 90° apart.", "Up to 12 eV, the mean ε₂, smoothed by 0.1 eV, has peaks of 3.1 at 7.8 eV, 2.7 at 9.6 eV and 3.3 at 10.6 eV.", "Spin–orbit coupling, which is left out, narrows the least direct gap by 0.21 eV, and may move the onsets by as much."]}, "run_times": {"this_property": ["HSE06 single point with band energies (12 atoms, 15 k-points, bands at 5 k-points): 16 s on 16 vCPUs (Intel Xeon).", "r²SCAN+rVV10 single point with independent-particle optics (12 atoms, 36 k-points, 132 bands, k·p interpolation between the k-points): 2.1 min on 4 vCPUs (Intel Xeon).", "r²SCAN+rVV10 single point with independent-particle optics (12 atoms, 36 k-points, 1 k-point for the optics, 36 empty bands): 69 s on 4 vCPUs (Intel Xeon).", "Together these used 17 vCPU-minutes."]}}